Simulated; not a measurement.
{"formula": "Y3Ag3Ga8", "space_group": "Immm", "property": "vacancy", "of": {"defect": "Y vacancy", "site": ["Y", "4i", 0, 0, 0.3011], "charge": 0}, "method": {"name": "r²SCAN supercell, relaxed in a fixed cell", "program": "dft", "known_error": "In 25 pure metals the vacancy's energy was 0.3 eV from the measured one on average and up to 1.1 eV off; no alloy or metallic compound was checked, and of magnetic compounds only two oxides, whose O vacancies were 0.3 and 0.9 eV too high."}, "notes": ["It is in a supercell of 56 atoms that repeats every 10.3 Å.", "In the compound the chemical potential of Y is at most its element's, and wherever it is lower, the vacancy costs less by as much.", "An element's sites are numbered in the order in which the structure lists them."], "values": {"formation_energy_with_its_atom_put_in_its_element_eV": 2.49, "the_same_with_no_atom_moved_eV": 2.66, "element_as": "hcp Y (space group P6_3/mmc, ferromagnetic in r²SCAN, unlike the real metal; the moments lower that metal by about 40 meV per Y atom)", "change_of_net_moment_muB": 0.0}, "structure": {"cell": {"a": 4.278, "b": 9.511, "c": 12.927}, "sites": [["Y", "2a", 0, 0, 0], ["Y", "4i", 0, 0, 0.3011], ["Ag", "2d", 0.5, 0, 0.5], ["Ag", "4h", 0, 0.1977, 0.5], ["Ga", "8l", 0, 0.2808, 0.143], ["Ga", "8l", 0, 0.3692, 0.3407]], "relaxed_in": "r²SCAN", "starting_structure": "a calculated one from the Materials Project"}, "ground_state": {"method": "r²SCAN", "program": "dft", "energy_above_hull_meV_per_atom": 1, "magnetic_order": "none"}, "notes_on_the_results": {"notes": ["Of the sites that DFT relaxed, the cheapest is Y2.", "Relaxing moves the nearest atoms: 12 Ga by 0.05 Å inwards on average; 4 Ag by 0.02 Å inwards on average.", "A learned potential (PET-OMat) gave DFT its first guesses, and found no other low minimum by pushing the atoms around this vacancy. Also relaxed: Y1, 0.21 eV higher (its largest move is Ag's 0.07 Å). That comparison is only on the relaxation's coarser k-points."]}, "run_times": {"this_property": ["The learned potential PET-OMat, relaxations of a supercell with a vacancy (55 atoms, 2 defect positions): 38 s on 16 vCPUs (Intel Xeon).", "r²SCAN relaxation in a fixed cell, 3 runs (18 k-points, 4 steps): from 42 s to 90 s (both of those: 55 atoms) on 16 vCPUs (Intel Xeon), summing to 3.6 min.", "r²SCAN single point, 8 runs: from 36 s (14 atoms, 576 k-points) to 5.2 min (55 atoms, 144 k-points) on 16 vCPUs (Intel Xeon), summing to 14 min.", "r²SCAN single point (14 atoms, 72 k-points): 30 s on 4 vCPUs (Intel Xeon).", "Together these used 4.8 vCPU-hours.", "Its runs, timed or not, include those on the perfect crystal, but not any shared ones behind its element's energy."]}}